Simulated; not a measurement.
{"formula": "MgHf2C", "space_group": "P6_3/mmc", "property": "Bader charges", "method": {"name": "r²SCAN, with Bader's analysis of the density", "program": "our DFT code", "known_error": "In our tests on over 100 crystals, our DFT code's and VASP's mean charges of an element differed by 0.01 e in the median, and by about 0.3 e at most, in perchlorates, where our DFT code's match a calculation with all the electrons."}, "notes": ["A Bader charge is not an oxidation state: in a salt it's usually smaller, and in an alloy it also counts how the atoms share the space.", "Our own script averages the atoms' charges, and gives any maximum of the density on a bond between two like atoms of a non-metal or metalloid to those atoms.", "Electrons between the atoms, as in an electride, count as an atom's unless the density has a maximum there.", "The values leave out spin–orbit coupling."], "values": {"mean_charges_e": {"Mg": 1.11, "Hf": 0.62, "C": -2.34}, "mean_basin_volumes_Å3": {"Mg": 11.3, "Hf": 23.6, "C": 14.3}}, "structure": {"cell": {"a": 3.278, "c": 15.666}, "sites": [["Mg", "2c", "1/3", "2/3", 0.25], ["Hf", "4f", "1/3", "2/3", 0.5787], ["C", "2a", 0, 0, 0]], "relaxed_in": "r²SCAN", "starting_structure": "a calculated one, made by putting other elements into a structure from the Materials Project or the Crystallography Open Database and relaxing it with the learned potential PET-OMat"}, "ground_state": {"method": "r²SCAN", "program": "our DFT code", "energy_above_hull_meV_per_atom": 45, "magnetic_order": "none"}, "run_times": {"this_property": ["Our DFT code, r²SCAN single point with Bader charges (8 atoms, 900 k-points): 36 s on 4 vCPUs (AMD EPYC)."]}}